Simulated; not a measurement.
{"formula": "Na3Ni2CoO6", "space_group": "C2/m", "property": "band gap", "method": {"name": "HSE06, without phonons or spin–orbit coupling", "program": "dft", "known_error": "In our tests on 44 magnetic insulators of 3d metals, HSE06 missed the measured gap, mostly an edge of absorption, by 0.7 eV on average, and was usually too wide."}, "notes": ["Whether the gap is direct is judged in the zone of the magnetic cell, which is twice as large as the crystal's primitive cell and folds its bands.", "HSE06 can hold up moments and open a false gap in a compound that is really a metal, as many with one d electron or a mixed valence are.", "The remaining notes are on the crystal's structure and ground state.", "r²SCAN+U can choose the wrong magnetic order, or give one to a crystal that really has none."], "caution": "Some of these results are doubtful; see the notes after them.", "structure": {"cell": {"a": 5.202, "b": 8.719, "c": 5.513, "beta": 108.95}, "sites": [["Na", "2a", 0, 0, 0], ["Na", "4g", 0, 0.3312, 0], ["Ni", "4h", 0, 0.1674, 0.5], ["Co", "2d", 0, 0.5, 0.5], ["O", "4i", 0.2448, 0, 0.6921], ["O", "8j", 0.2177, 0.3425, 0.6979]], "relaxed_in": "r²SCAN+U (U = 2.4 eV on Ni and 2.3 eV on Co)", "starting_structure": "a calculated one from the Alexandria database"}, "values": {"band_gap_eV": 1.26, "gap_type": "indirect", "least_direct_gap_eV": 1.29, "sizes_of_the_largest_moments_within_atomic_spheres_μB": {"Ni": 1.04, "O": 0.14}}, "ground_state": {"method": "r²SCAN+U", "program": "dft", "energy_above_hull_meV_per_atom": 34, "band_gap_eV": 0.1, "magnetic_order": "antiferromagnetic", "kind_of_order_is_decided_in_this_method": false}, "notes_on_the_results": {"notes": ["The moments change markedly in HSE06: one on Co is 0.04 μB, against 1.01 μB in r²SCAN+U.", "The remaining notes are on the crystal's structure and ground state.", "Another structure of this formula, one built by analogy with a form of Na₃Ni₂RhO₆, in space group C2/m, which starts out like the crystal and relaxes to a lower minimum that is 2% smaller in volume, lies 23 meV per atom below the crystal.", "The magnetic order is undecided, since the lowest states are too close to rank with confidence."]}, "run_times": {"this_property": ["HSE06 single point with band energies, 3 runs (24 atoms, 36 k-points, spin-polarised): from 73 s (bands at 5 k-points) to 87 s (bands at 8 k-points) on 16 vCPUs (Intel Xeon), summing to 4.0 min.", "PBEsol+U single point, 2 runs (24 atoms, 12 k-points, spin-polarised): 10 to 12 s each on 4 vCPUs (Intel Xeon).", "PBEsol+U search for the lowest filling of the orbitals (24 atoms, 12 k-points, spin-polarised, light settings): 5.7 min on 4 vCPUs (Intel Xeon).", "Together these used 88 vCPU-minutes."]}}